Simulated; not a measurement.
{"formula": "SrMnF5", "space_group": "C2/c", "property": "band gap", "method": {"name": "HSE06, without phonons or spin–orbit coupling", "program": "dft", "known_error": "In our tests on 44 magnetic insulators of 3d metals, HSE06 missed the measured gap, mostly an edge of absorption, by 0.7 eV on average, and was usually too wide."}, "notes": ["Excitations within a partly filled d shell can absorb light far below this gap.", "Coordinates of k are in the reciprocal axes of the conventional cell.", "The remaining notes are on the crystal's structure and ground state.", "r²SCAN+U can choose the wrong magnetic order, or give one to a crystal that really has none."], "values": {"band_gap_eV": 4.0, "gap_type": "indirect", "valence_top_at": "zone-boundary point k = (0.5, 0.5, −0.5)", "conduction_bottom_at": "zone-boundary point k = (1, 0, 0)", "least_direct_gap_eV": 4.1, "least_direct_gap_at": "zone-boundary point k = (1, 0, −0.5)", "sizes_of_the_largest_moments_within_atomic_spheres_μB": {"Mn": 3.26}}, "structure": {"cell": {"a": 9.361, "b": 6.555, "c": 8.163, "beta": 115.99}, "sites": [["Sr", "4e", 0, 0.4528, 0.25], ["Mn", "4a", 0, 0, 0], ["F", "4e", 0, 0.075, 0.25], ["F", "8f", 0.008, 0.2889, 0.9729], ["F", "8f", 0.2166, 0.0124, 0.6103]], "relaxed_in": "r²SCAN+U (U = 1.7 eV on Mn)", "starting_structure": "a calculated one, made by putting other elements into a structure from the Materials Project or the Crystallography Open Database and relaxing it with the learned potential PET-OMat"}, "ground_state": {"method": "r²SCAN+U", "program": "dft", "energy_above_hull_meV_per_atom": 0, "band_gap_eV": 2.2, "magnetic_order": "antiferromagnetic"}, "run_times": {"this_property": ["HSE06 single point with band energies (14 atoms, 45 k-points, bands at 8 k-points, spin-polarised): 67 s on 16 vCPUs (AMD EPYC)."]}}